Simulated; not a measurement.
{"formula": "Ba2Ag3ZnBi4", "space_group": "P-4m2", "property": "optical response and colour of a metal", "method": {"name": "r²SCAN+rVV10", "program": "dft", "known_error": "In our tests on 21 metals, its reflectance near 633 nm missed the measured one by 4 percentage points in the median, but by 19 to 28 in copper, TiN and AuAl₂, and in an earlier test by 38 in VN."}, "notes": ["The spectrum is that of independent particles, without local fields or spin–orbit coupling. The free electrons' damping isn't calculated, but taken as 0.1 eV. The transitions between bands are smeared by 0.1 eV, and their lifetimes, which would smooth peaks and dips, are left out.", "A reflectance is a flat surface's at normal incidence, and the colour is that of its mirror reflection in daylight. They and ε are means over polarisations. The film is free-standing and has that mean ε, and the sunlight is AM1.5G. The sphere is far smaller than the wavelength, and a value for a range is a mean over photon energy.", "r²SCAN+rVV10 puts the filled d bands of Ag too high, so any transitions from them begin too low, in a true metal by some tenths of an eV.", "The lowest plasmon is taken as the first energy at which ε₁ rises through zero with an ε₂ under 2, or under 5 if that zero is sharp. The strongest peak of energy loss can lie far higher. Over 8 eV ε₁ often grazes zero, so the plasmon can be many eV wide, and another zero could have counted. Its energy hasn't been tested against measurement."], "structure": {"cell": {"a": 4.935, "c": 11.786}, "sites": [["Ba", "2g", 0, 0.5, 0.2425], ["Ag", "1a", 0, 0, 0], ["Ag", "2g", 0, 0.5, 0.6352], ["Zn", "1b", 0.5, 0.5, 0], ["Bi", "1c", 0.5, 0.5, 0.5], ["Bi", "1d", 0, 0, 0.5], ["Bi", "2g", 0, 0.5, 0.8717]], "relaxed_in": "r²SCAN+rVV10", "starting_structure": "a calculated one from the Alexandria database"}, "values": {"unscreened_plasma_energy_of_free_electrons_eV": 3.83, "least_unscreened_plasma_energy_over_polarisations_eV": 0.57, "polarisation_of_plasmon_and_onset": "across c", "lowest_plasmon_eV": 10.79, "interband_onset_eV": null, "reflectance_percent": {"450 nm": 52, "550 nm": 50, "633 nm": 46, "650 nm": 45}, "permittivity_at_633_nm": {"ε1": 8.1, "ε2": 17}, "interband_ε2": {"0.5 eV": 35, "0.75 eV": 19, "1 eV": 14, "1.25 eV": 9.7, "1.5 eV": 10, "2 eV": 17, "3 eV": 13, "5 eV": 6.0}, "colour_CIELAB": {"L*": 76, "a*": -2, "b*": -3, "C*": 3}, "sunlight_absorbed_by_an_opaque_piece_percent": 48, "daylight_through_a_10_nm_film_percent": 24, "width_of_hyperbolic_range_eV": 0.68, "absorption_of_a_small_sphere_in_water_um2_per_um3": {"400 to 700 nm": 14, "700 to 1350 nm": 7.3}, "mean_interband_ε2_from_800_to_2500_nm": 16}, "ground_state": {"method": "r²SCAN+rVV10", "program": "dft", "energy_above_hull_meV_per_atom": 33, "magnetic_order": "none"}, "notes_on_the_results": {"notes": ["The free electrons' plasma energy is 3.83 eV (4.7 across c and 0.6 along c). The plasmon is given for light polarised across c, where the crystal conducts best. That polarisation's ε₁ first rises through zero at 1.45 eV, but with an ε₂ of 10 that is too damped to count as a plasmon. The lowest zero that is sharp, or has little loss, is the plasmon at 10.79 eV.", "Up to 8 eV, the mean ε₂ of the transitions between bands has a local peak of 19 at 2.3 eV. For light polarised across c, the ε₂ of the transitions between bands is already over 1 at 0.3 eV, the lowest energy that is looked at, so no onset is given. A clear window, in which it stays under 1 just above the plasmon, is looked for only where the plasmon lies under 5 eV.", "At 633 nm, depending on the polarisation, it reflects 43% across c and 51% along c, a contrast of 8 points.", "Between 0.5 and 5 eV, a small sphere of it in water absorbs with its most prominent peak at 1.36 eV, where its cross-section for each volume is 10 μm² per μm³ and ε is −2.7 + 10i for the polarisation that absorbs most. By 5 eV that cross-section has risen further, to 88. The sphere's plasmon needs ε₁ near −3.5 and a small ε₂.", "From 0.3 eV, the lowest energy that is looked at, to 0.98 eV the crystal is hyperbolic: ε₁ is negative for one polarisation and positive for another, and in both larger in size than ε₂. The loss matters least at 0.76 eV, where ε is −38 + 26i across c and 22 + 13i along c. Its upper end is set by the negative ε₁, and just beyond it ε is −16 + 16i across c.", "The remaining notes are on the crystal's structure and ground state.", "Spin–orbit coupling takes the ground state's density of states at the Fermi level from 0.15 to 0.19 per eV per atom."]}, "run_times": {"this_property": ["r²SCAN+rVV10 single point with independent-particle optics (10 atoms, 200 k-points, 164 bands, k·p interpolation between the k-points): 2.3 min on 4 vCPUs (AMD EPYC)."]}}